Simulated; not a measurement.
{"formula": "Be3(PO4)2·2H2O", "space_group": "C2/c", "property": "band gap", "method": {"name": "HSE06, without phonons or spin–orbit coupling, but for the values that name the coupling", "program": "dft"}, "values": {"band_gap_eV": 7.91, "gap_type": "direct", "valence_top_at": "Γ", "conduction_bottom_at": "Γ", "least_direct_gap_eV": 7.91, "band_gap_with_spin_orbit_eV": 7.91}, "structure": {"cell": {"a": 15.95, "b": 4.57, "c": 9.531, "beta": 94.36}, "sites": [["Be", "4e", 0, 0.1941, 0.25], ["Be", "8f", 0.2479, 0.0498, 0.1575], ["H", "8f", 0.0651, 0.3904, 0.6878], ["H", "8f", 0.0916, 0.3403, 0.0945], ["P", "8f", 0.1551, 0.0464, 0.3965], ["O", "8f", 0.0462, 0.4254, 0.1458], ["O", "8f", 0.0663, 0.0158, 0.8336], ["O", "8f", 0.1668, 0.0782, 0.0456], ["O", "8f", 0.1757, 0.3706, 0.3941], ["O", "8f", 0.219, 0.1123, 0.8026]], "relaxed_in": "r²SCAN", "starting_structure": "a measured one from the Crystallography Open Database"}, "ground_state": {"method": "r²SCAN", "program": "dft", "energy_above_hull_meV_per_atom": 0, "band_gap_eV": 6.69, "magnetic_order": "none"}, "notes_on_the_results": {"notes": ["Spin–orbit coupling doesn't change the gap in r²SCAN on this structure, and so is taken not to change HSE06's."], "on_the_method": {"known_error": "In our tests on 19 crystals other than halides to which it gave over 6 eV, HSE06 missed the measured gap, mostly an edge of absorption, by 0.65 eV on average, and was usually too narrow."}}, "run_times": {"this_property": ["HSE06 single point with band energies (38 atoms, 16 k-points, bands at 4 k-points): 26 s on 16 vCPUs (AMD EPYC).", "r²SCAN+SOC single point with band energies (38 atoms, 30 k-points, with a search for the band edges over many further k-points): 17 s on 16 vCPUs (AMD EPYC).", "Together these used 11 vCPU-minutes.", "Of these, the runs added for a study of the band edges with spin–orbit coupling (methods run: r²SCAN+SOC) used 4.5 vCPU-minutes.", "A calculation may also rest on runs that weren't added for it."]}}